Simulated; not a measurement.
{"formula": "AgWSbO6", "space_group": "P-31c", "property": "Bader charges", "method": {"name": "r²SCAN, with Bader's analysis of the density", "program": "our DFT code", "known_error": "In our tests on over 100 crystals, our DFT code's and VASP's mean charges of an element differed by 0.01 e in the median, and by about 0.3 e at most, in perchlorates, where our DFT code's match a calculation with all the electrons."}, "notes": ["A Bader charge is not an oxidation state: in a salt it's usually smaller, and in an alloy it also counts how the atoms share the space.", "Our own script averages the atoms' charges, and gives any maximum of the density on a bond between two like atoms of a non-metal or metalloid to those atoms.", "The values leave out spin–orbit coupling.", "The remaining notes are on the crystal's structure and ground state.", "r²SCAN puts Cu's and Ag's filled d levels too high, so such a compound's gap is typically 0.8 to 1.5 eV too narrow, and can close."], "structure": {"cell": {"a": 5.274, "c": 10.08}, "sites": [["Ag", "2b", 0, 0, 0], ["W", "2c", "1/3", "2/3", 0.25], ["Sb", "2d", "2/3", "1/3", 0.25], ["O", "12i", 0.0087, 0.3894, 0.1432]], "relaxed_in": "r²SCAN", "starting_structure": "a calculated one from the Alexandria database"}, "values": {"mean_charges_e": {"Ag": 0.81, "W": 3.11, "Sb": 3.06, "O": -1.16}, "mean_basin_volumes_Å3": {"Ag": 18.9, "W": 8.8, "Sb": 9.2, "O": 14.1}}, "ground_state": {"method": "r²SCAN", "program": "our DFT code", "energy_above_hull_meV_per_atom": 109, "magnetic_order": "none"}, "run_times": {"this_property": ["Our DFT code, r²SCAN single point with Bader charges (18 atoms, 196 k-points): 27 s on 4 vCPUs (AMD EPYC)."]}}